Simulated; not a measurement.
{"formula": "KLaS2", "space_group": "R-3m", "property": "point defect", "of": {"defect": "La vacancy"}, "method": {"name": "HSE06 supercell at one k-point, with the atoms held where r²SCAN+rVV10 left them after a search in PBEsol, and corrected for its size", "program": "VASP 6.6.1, with our DFT code for the band gap and the permittivities, and pydefect 0.10.1 for the correction", "known_error": "This sort of defect wasn't checked systematically, but donors' levels deeper than 0.1 eV were 0.3 eV from measured ones on average, and anion vacancies' 0.5 eV; it binds localised holes less deeply than our study in r²SCAN, by up to 2 eV in the widest gaps."}, "notes": ["Charges from +3 to −3 were calculated, in a supercell of 48 atoms whose images lie 11.5 Å apart. There, at one mean-value k-point, away from Γ, VASP relaxed 43 defect structures with PBEsol, and then, with r²SCAN+rVV10, the best at each charge that the defect held. A relaxation stops, often at its first step in the second functional, once it is predicted to gain under 4 meV more in the first or 8 meV in the second, and that gain is counted. One that runs out of steps may have up to 50 meV left. The size correction (after Kumagai and Oba) uses a static permittivity of 7.2 to 13.9 by axis.", "The remaining notes are on the crystal's structure and ground state.", "The gap in r²SCAN+rVV10 is typically 20 to 30% too narrow, by our tests."], "caution": "Some of these results are doubtful; see the notes after them.", "structure": {"cell": {"a": 4.273, "c": 21.747}, "sites": [["K", "3a", 0, 0, 0], ["La", "3b", 0, 0, 0.5], ["S", "6c", 0, 0, 0.2374]], "relaxed_in": "r²SCAN+rVV10", "starting_structure": "a measured one from the Crystallography Open Database"}, "values": {"stable_charges": null, "transition_levels": null}, "ground_state": {"method": "r²SCAN+rVV10", "program": "our DFT code", "energy_above_hull_meV_per_atom": 0, "magnetic_order": "none"}, "notes_on_the_results": {"notes": ["VASP then ran HSE06 on eight of the defect's structures and on the perfect cell, with the atoms held. Those are the states that were stable in r²SCAN or might become so, and the hybrid hasn't tested any other charge. The valence-band top is the perfect cell's highest level, moved by r²SCAN's step from its k-point to the true top, and the gap of 3.5 eV is HSE06's by our DFT code.", "Its levels in HSE06 aren't settled, since not every run finished soundly.", "Counting from the valence-band top, the study from r²SCAN+rVV10's energies, in the same gap, has (+3/+1) at 0.69 eV; (+1/−2) at 1.38 eV; (−2/−3) at 1.72 eV. That study's energy at a charge of −2 isn't plain r²SCAN's, whose self-interaction tends to spread a carrier. The trapped hole's energy is taken from its orbital, as calculated in the same structure without that carrier.", "These further numbers aren't settled. By HSE06's own states, at +3, +2, +1, 0, −1, −2 and −3, (+3/+1) lies 0.78 eV above the valence-band top, the metastable (−2/−3) lies 1.21 eV above the valence-band top, (+1/−1) lies 1.49 eV above the valence-band top and (−1/−3) lies 1.69 eV above the valence-band top."]}, "run_times": {"this_property": ["Our DFT code, r²SCAN single point, 2 runs (4 atoms): 4 s (108 k-points) and 5 s (392 k-points) on 4 vCPUs (AMD EPYC).", "Our DFT code, r²SCAN single point with band energies, 2 runs (4 atoms, 108 k-points): 5 s (bands at 68 k-points) and 6 s (bands at 8 k-points) on 4 vCPUs (AMD EPYC).", "Our DFT code, HSE06 single point with band energies (4 atoms, 108 k-points, bands at 1 k-point): 20 s on 16 vCPUs (Intel Xeon).", "Our DFT code, r²SCAN single point with band energies (4 atoms, 196 k-points, bands at 4 k-points): 5 s on 4 vCPUs (Intel Xeon).", "Our DFT code, r²SCAN DFPT Γ-point phonons, permittivity and Born charges with their ground state (4 atoms, 108 k-points, further k-points of its own for the field's response): 33 s on 4 vCPUs (Intel Xeon).", "pydefect, finite-size charge corrections, 59 runs: 2 to 7 s each on 4 vCPUs, summing to 2.3 min.", "Its runs, timed or not, include those on the perfect crystal, and the semilocal search for the defect's structures."]}}